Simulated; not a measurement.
{"formula": "Ba2SiAsP", "space_group": "Pmmn", "property": "band gap", "method": {"name": "HSE06, without phonons or spin–orbit coupling", "program": "dft", "known_error": "In our tests HSE06 closed several narrow gaps, of up to 0.3 eV, and an optical one of 0.75 eV. A zero can also be false where the real crystal has a lower symmetry."}, "values": {"band_gap_eV": 0.0}, "structure": {"origin_choice": 2, "cell": {"a": 4.356, "b": 8.817, "c": 7.712}, "sites": [["Ba", "4e", 0.25, 0.0115, 0.2451], ["Si", "2a", 0.25, 0.25, 0.5892], ["As", "2a", 0.25, 0.25, 0.8911], ["P", "2b", 0.25, 0.75, 0.5367]], "relaxed_in": "r²SCAN+rVV10", "starting_structure": "a calculated one from the Alexandria database"}, "ground_state": {"method": "r²SCAN+rVV10", "program": "dft", "energy_above_hull_meV_per_atom": 129, "band_gap_eV": 0.0, "magnetic_order": "none"}, "run_times": {"this_property": ["HSE06 single point with band energies (10 atoms, 54 k-points, bands at 4 k-points): 16 s on 16 vCPUs (AMD EPYC)."]}}